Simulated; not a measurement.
{"material": "amorphous SiO₂/largely crystalline HfO₂ with an oxide layer of 75% Te and 25% Dy", "family": "dipole layers between amorphous silica and largely crystalline hafnia", "design": {"dopant": "Te", "codopant": "Dy", "share": 25}, "added_cations_1e14_per_cm2": {"Dy": 1.81, "Te": 5.44}, "method": "Learned potentials made this structure. NEP89 quenched the two films, and PET-MAD relaxed them, and then, with every mass set to 25 u, melted the middle of the stack at 5000 K, held it at 3200 K for 4.5 ps, cooled it to 1400 K in 9 ps and then to 100 K, and relaxed it. r²SCAN in our DFT code at 500 eV (PAW, Γ point, dipole correction) then relaxed it for up to 12 steps, towards 0.12 eV/Å. Atoms tagged 0 stayed where the potentials put them, and those tagged 2 moved as one body. The undoped stacks' and crystalline oxides' values were calculated beforehand in our DFT code, with the same PAW files. A threshold shift is the vacuum step of a blank, which is the same stack with a layer of HfO₂, less this stack's. The learned potential is poor for open 4f shells, so it melted Y in place of Dy, and only the DFT relaxation tells the two apart. There Dy is trivalent, with its 4f electrons held in the core, so their levels are left out of the gap.", "check_against_measurements": "This method missed its check: for six elements, differences between mean shifts were 0.32 V off, where 0.25 was allowed and predicting no change gives 0.44. That supports a large change's direction, and not its size. The other quantities are unchecked. Measured with Dy alone, in other stacks: about −0.25 V from a 1 nm cap, of which an unknown share reached the interface (Van Elshocht et al., Journal of Vacuum Science and Technology B 27, 209, 2009). No measured shift was compared for Te.", "limits": "There is no silicon channel, gate metal or fixed charge, and the layer was put at the interface by hand. The potentials have no explicit long-range electrostatics. PET-MAD's energies favour large dipoles more than r²SCAN's do, so it probably exaggerates differences between layers. The slab's free faces can set its gap. The melt's height is fixed by an assumed volume for each oxide, which the added thickness mostly repeats.", "note": "This is one small glass. Its step scatters from glass to glass by 0.6 to 1.2 V, depending on the layer, so only the mean of many is a prediction. A state's shares are as our DFT code divides it among the atoms, and another division would give other shares.", "caution": "Some of these results are doubtful; see the notes after them.", "zero_of_the_shifts": "The blank only adds HfO₂ to HfO₂, which should shift nothing, yet its vacuum step lies 0.26 ± 0.05 V from that of the stack with no layer, for an unknown cause. So the zero of these shifts is unsure by about that much, and those from the blank were mostly more negative than the measured ones.", "threshold_shift_of_all_cells_V": {"mean": -0.775, "standard_error": 0.076, "cells": 127, "mean_from_the_stack_with_no_layer": -0.503}, "r2SCAN": {"vacuum_step_hafnia_less_silica_eV": 1.102, "slab_gap_eV": 1.85, "highest_filled_state_shares": {"O": 0.95, "Si": 0.0, "Hf": 0.05, "Dy": 0.0, "Te": 0.0}, "lowest_empty_state_shares": {"O": 0.45, "Si": 0.05, "Hf": 0.0, "Dy": 0.0, "Te": 0.49}, "threshold_shift_V": -2.724, "largest_force_left_eV_per_angstrom": 0.085, "dopants": {"Dy": {"effective_coordination_number": 5.59, "oxygen_bond_angstrom": 2.296, "share_of_its_oxygens_on_Si": 0.17, "share_of_its_oxygens_on_Hf": 0.75}, "Te": {"effective_coordination_number": 3.06, "oxygen_bond_angstrom": 1.891, "share_of_its_oxygens_on_Si": 0.35, "share_of_its_oxygens_on_Hf": 0.41}}, "Si_O_Si_bridges": 43, "oxygens_on_one_Si": 10, "O_O_bonds": 0}, "structure_from_the_learned_potentials": {"cell_angstrom": [10.5, 10.5, 30.0], "elements": "O Si O Si O O O Si Si Si Si O O O O O O O Si O O O O O O O O Si Si O O O Si Si Si Si O O O O O Si O Si Si O O Si O O O Si Si Si O O Si O O O O O O O O O O Si Si O O Si O O O O Hf O Hf O Hf O O O O O O O Hf O O O O Hf O Hf Hf Hf Hf Hf O O O O O O O O Hf Hf O O O O O O O O Hf Hf O O Hf O Hf O O Hf O Hf O Hf O O Hf O Hf O Hf Hf O Hf O O Dy O O O O O O O O Te O Te O O Te O O Te Dy O Te Te O", "tags": "11100011011101111000110011011101001011001111000111100000000100000100000112211211111112122112122122112222121111211122211212222222211211212212112211111111111111111111111", "positions_angstrom": [[8.574, 4.886, 12.656], [3.322, 2.159, 12.232], [6.582, 2.321, 10.16], [8.991, 2.382, 6.454], [5.299, 9.043, 7.354], [9.316, 6.219, 5.368], [1.686, 7.718, 14.685], [8.89, 0.929, 11.53], [4.609, 7.704, 7.937], [2.185, 4.607, 12.948], [6.299, 1.862, 11.719], [1.695, 10.098, 10.097], [9.418, 9.768, 7.716], [9.2, 2.401, 12.169], [6.932, 5.592, 9.739], [0.75, 4.232, 12.135], [4.277, 5.124, 9.724], [3.86, 3.095, 8.242], [1.38, 1.75, 6.813], [6.755, 5.609, 5.361], [3.415, 3.807, 12.26], [4.922, 7.581, 9.53], [10.026, 8.776, 5.367], [5.055, 3.831, 6.102], [8.451, 3.117, 14.694], [8.858, 1.065, 9.904], [8.08, 2.36, 7.808], [5.455, 6.145, 10.153], [8.879, 6.196, 13.572], [7.789, 7.372, 13.151], [10.437, 7.407, 7.566], [7.351, 0.593, 11.991], [5.292, 5.45, 6.034], [2.692, 6.386, 6.386], [2.58, 0.796, 9.512], [8.342, 5.941, 8.994], [2.352, 6.204, 12.684], [9.656, 5.423, 9.875], [0.071, 2.704, 6.727], [8.96, 0.892, 5.75], [1.814, 4.364, 9.712], [1.278, 7.342, 13.156], [10.272, 6.83, 13.044], [0.608, 9.419, 11.054], [9.948, 10.167, 6.218], [8.339, 5.241, 7.553], [8.464, 3.611, 5.535], [7.526, 1.528, 9.079], [10.077, 10.401, 11.859], [1.43, 8.595, 12.157], [6.719, 3.061, 12.692], [4.161, 2.634, 6.72], [5.199, 0.071, 7.868], [8.218, 5.172, 5.934], [0.951, 0.298, 6.215], [2.693, 2.35, 6.048], [10.4, 7.28, 5.935], [2.547, 5.174, 7.479], [3.906, 0.121, 8.847], [10.241, 8.525, 10.026], [8.208, 7.57, 8.835], [5.4, 6.366, 7.401], [3.919, 6.022, 5.351], [6.625, 0.3, 8.576], [1.715, 1.569, 8.377], [4.798, 1.451, 12.09], [4.995, 1.237, 6.742], [9.597, 8.398, 8.566], [3.162, 4.442, 8.806], [3.12, 7.67, 7.279], [1.366, 6.71, 5.534], [8.246, 3.382, 13.173], [8.196, 9.685, 20.64], [1.876, 9.713, 24.644], [1.876, 6.215, 24.649], [1.74, 9.421, 17.632], [4.25, 4.412, 20.441], [1.874, 2.712, 24.645], [9.066, 7.782, 20.546], [0.163, 6.081, 20.868], [6.885, 9.776, 19.023], [3.213, 9.984, 20.306], [3.896, 8.637, 15.936], [5.075, 6.225, 20.935], [5.388, 6.605, 14.508], [4.281, 4.465, 22.635], [2.047, 0.408, 15.726], [9.53, 4.47, 22.634], [3.026, 7.963, 24.22], [5.612, 9.723, 21.018], [0.214, 9.797, 21.076], [9.534, 7.962, 22.636], [3.124, 2.447, 20.342], [3.023, 0.963, 24.217], [6.801, 0.965, 22.832], [1.579, 2.875, 19.172], [0.44, 9.713, 23.115], [5.691, 6.214, 23.119], [4.383, 8.066, 20.41], [1.49, 9.339, 19.625], [9.527, 0.969, 22.632], [1.556, 4.465, 22.83], [9.567, 9.717, 24.583], [9.565, 2.717, 24.585], [8.118, 6.078, 20.656], [9.568, 6.214, 24.591], [8.129, 4.225, 18.561], [5.28, 4.165, 18.823], [1.883, 2.434, 15.467], [9.458, 0.94, 20.421], [6.805, 4.466, 22.829], [7.014, 2.476, 16.95], [0.221, 2.732, 20.915], [2.446, 2.702, 17.341], [4.277, 0.964, 22.635], [7.128, 6.214, 24.648], [4.318, 9.716, 24.593], [6.712, 10.048, 16.873], [6.728, 2.88, 19.009], [8.272, 0.965, 24.217], [4.649, 1.062, 15.677], [4.318, 6.212, 24.588], [8.277, 7.964, 24.219], [1.56, 7.964, 22.829], [3.023, 4.462, 24.219], [7.124, 2.716, 24.646], [6.808, 7.963, 22.831], [5.687, 2.716, 23.119], [7.126, 9.713, 24.646], [4.489, 1.001, 20.59], [2.479, 4.796, 19.587], [5.688, 9.713, 23.12], [5.562, 2.785, 21.01], [8.06, 8.105, 18.644], [0.438, 2.715, 23.116], [0.699, 0.907, 19.069], [8.275, 4.465, 24.218], [1.552, 0.964, 22.828], [1.058, 6.192, 18.958], [0.44, 6.216, 23.119], [8.632, 0.618, 18.558], [9.22, 4.415, 20.39], [4.282, 7.97, 22.638], [4.314, 2.714, 24.587], [9.122, 4.038, 16.617], [9.799, 6.2, 17.481], [9.506, 8.871, 16.262], [8.176, 2.589, 20.518], [2.109, 6.573, 17.218], [5.325, 8.487, 18.774], [1.955, 4.301, 14.508], [8.904, 5.834, 15.117], [2.702, 1.837, 10.738], [3.103, 6.869, 15.711], [5.738, 1.023, 19.009], [6.557, 1.057, 15.777], [0.142, 4.269, 18.747], [0.042, 7.997, 19.169], [0.153, 3.845, 10.412], [0.038, 2.268, 16.142], [5.48, 6.289, 11.766], [8.485, 7.421, 16.86], [10.342, 0.205, 17.078], [2.516, 7.544, 19.821], [3.39, 10.252, 16.892], [5.894, 7.606, 13.097], [2.438, 1.762, 13.48]]}, "structure_after_r2SCAN": {"cell_angstrom": [10.5, 10.5, 30.0], "elements": "O Si O Si O O O Si Si Si Si O O O O O O O Si O O O O O O O O Si Si O O O Si Si Si Si O O O O O Si O Si Si O O Si O O O Si Si Si O O Si O O O O O O O O O O Si Si O O Si O O O O Hf O Hf O Hf O O O O O O O Hf O O O O Hf O Hf Hf Hf Hf Hf O O O O O O O O Hf Hf O O O O O O O O Hf Hf O O Hf O Hf O O Hf O Hf O Hf O O Hf O Hf O Hf Hf O Hf O O Dy O O O O O O O O Te O Te O O Te O O Te Dy O Te Te O", "tags": "11100011011101111000110011011101001011001111000111100000000100000100000112211211111112122112122122112222121111211122211212222222211211212212112211111111111111111111111", "positions_angstrom": [[8.655, 4.864, 12.539], [3.367, 2.171, 12.195], [6.625, 2.332, 10.153], [8.991, 2.382, 6.454], [5.299, 9.043, 7.354], [9.316, 6.219, 5.368], [1.758, 7.695, 14.634], [8.918, 0.907, 11.513], [4.609, 7.704, 7.937], [2.262, 4.613, 12.914], [6.341, 1.871, 11.719], [1.679, 10.106, 10.066], [9.418, 9.768, 7.716], [9.242, 2.388, 12.108], [6.924, 5.595, 9.72], [0.813, 4.236, 12.112], [4.277, 5.14, 9.709], [3.86, 3.095, 8.242], [1.38, 1.75, 6.813], [6.755, 5.609, 5.361], [3.48, 3.816, 12.198], [4.924, 7.585, 9.52], [10.026, 8.776, 5.367], [5.055, 3.831, 6.102], [8.576, 3.117, 14.638], [8.875, 1.023, 9.879], [8.08, 2.36, 7.808], [5.456, 6.154, 10.166], [8.963, 6.18, 13.467], [7.915, 7.369, 12.955], [10.437, 7.407, 7.566], [7.377, 0.587, 11.965], [5.292, 5.45, 6.034], [2.692, 6.386, 6.386], [2.582, 0.796, 9.511], [8.342, 5.941, 8.994], [2.434, 6.202, 12.611], [9.672, 5.435, 9.838], [0.071, 2.704, 6.727], [8.96, 0.892, 5.75], [1.799, 4.355, 9.676], [1.359, 7.329, 13.112], [10.367, 6.797, 12.947], [0.63, 9.402, 11.047], [9.948, 10.167, 6.218], [8.339, 5.241, 7.553], [8.464, 3.611, 5.535], [7.544, 1.517, 9.082], [10.09, 10.368, 11.85], [1.496, 8.591, 12.115], [6.778, 3.066, 12.685], [4.161, 2.634, 6.72], [5.199, 0.071, 7.868], [8.218, 5.172, 5.934], [0.951, 0.298, 6.215], [2.693, 2.35, 6.048], [10.4, 7.28, 5.935], [2.547, 5.174, 7.479], [3.906, 0.121, 8.847], [10.259, 8.511, 10.013], [8.208, 7.57, 8.835], [5.4, 6.366, 7.401], [3.919, 6.022, 5.351], [6.625, 0.3, 8.576], [1.715, 1.569, 8.377], [4.836, 1.461, 12.042], [4.995, 1.237, 6.742], [9.597, 8.398, 8.566], [3.162, 4.442, 8.806], [3.12, 7.67, 7.279], [1.366, 6.71, 5.534], [8.319, 3.387, 13.138], [8.408, 9.651, 20.588], [2.106, 9.662, 24.572], [2.107, 6.164, 24.577], [1.925, 9.419, 17.524], [4.459, 4.357, 20.373], [2.104, 2.661, 24.573], [9.316, 7.763, 20.491], [0.396, 6.048, 20.788], [7.056, 9.722, 18.998], [3.424, 9.93, 20.224], [3.999, 8.659, 15.812], [5.274, 6.169, 20.849], [5.648, 6.632, 14.5], [4.511, 4.414, 22.563], [2.243, 0.433, 15.638], [9.761, 4.419, 22.562], [3.257, 7.912, 24.148], [5.833, 9.67, 20.926], [0.431, 9.729, 20.993], [9.764, 7.911, 22.564], [3.332, 2.392, 20.249], [3.253, 0.912, 24.145], [7.032, 0.914, 22.76], [1.766, 2.846, 19.129], [0.671, 9.662, 23.043], [5.922, 6.163, 23.047], [4.584, 8.005, 20.342], [1.703, 9.304, 19.534], [9.758, 0.918, 22.56], [1.786, 4.414, 22.758], [9.797, 9.666, 24.511], [9.795, 2.666, 24.513], [8.364, 6.06, 20.582], [9.799, 6.163, 24.519], [8.307, 4.18, 18.51], [5.479, 4.104, 18.752], [1.982, 2.444, 15.449], [9.666, 0.893, 20.366], [7.036, 4.415, 22.757], [7.174, 2.408, 16.882], [0.447, 2.697, 20.836], [2.628, 2.666, 17.27], [4.507, 0.913, 22.563], [7.358, 6.163, 24.576], [4.548, 9.664, 24.521], [6.905, 9.976, 16.826], [6.92, 2.815, 18.961], [8.503, 0.914, 24.145], [4.877, 0.99, 15.574], [4.548, 6.161, 24.516], [8.507, 7.913, 24.147], [1.791, 7.913, 22.757], [3.254, 4.411, 24.147], [7.355, 2.665, 24.574], [7.038, 7.912, 22.759], [5.918, 2.665, 23.047], [7.357, 9.662, 24.574], [4.687, 0.949, 20.529], [2.677, 4.743, 19.521], [5.919, 9.662, 23.048], [5.781, 2.729, 20.925], [8.276, 8.076, 18.585], [0.668, 2.664, 23.044], [0.891, 0.864, 19.002], [8.505, 4.414, 24.146], [1.782, 0.913, 22.756], [1.273, 6.149, 18.902], [0.67, 6.164, 23.047], [8.824, 0.577, 18.501], [9.426, 4.377, 20.335], [4.513, 7.919, 22.566], [4.545, 2.663, 24.515], [9.268, 4.06, 16.576], [9.966, 6.188, 17.347], [9.665, 8.859, 16.196], [8.397, 2.542, 20.457], [2.32, 6.542, 17.139], [5.523, 8.418, 18.696], [2.053, 4.324, 14.474], [8.95, 5.814, 14.997], [2.732, 1.851, 10.704], [3.23, 6.901, 15.621], [5.923, 0.962, 18.935], [6.767, 0.972, 15.735], [0.327, 4.245, 18.665], [0.26, 7.96, 19.073], [0.157, 3.863, 10.425], [0.155, 2.259, 16.111], [5.503, 6.336, 11.764], [8.643, 7.429, 16.811], [10.49, 0.189, 17.043], [2.728, 7.503, 19.716], [3.554, 10.269, 16.813], [6.04, 7.638, 13.083], [2.464, 1.788, 13.418]]}, "notes_on_the_results": {"known_limit": "Where our DFT code holds a lanthanide's 4f shell in the core, it uses pslibrary's PAW files with an added f projector. That projector was set by agreement with VASP, so a repeat in VASP isn't wholly independent. "}, "run_times": ["melt and quench of 2 cells with the learned potential PET-MAD, 64 runs (167 atoms): 2,079 to 9,464 s each on 4 vCPUs (AMD EPYC, Intel Xeon).", "r²SCAN relaxation in our DFT code, 127 runs (167 atoms): 166 to 764 s each on 16 vCPUs (AMD EPYC, Intel Xeon).", "HSE06 single point in our DFT code, 4 runs (167 atoms): 463 to 773 s each on 16 vCPUs (AMD EPYC)."]}